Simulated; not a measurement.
{"formula": "Ca2PtB10", "space_group": "Pbam", "property": "Bader charges", "method": {"name": "r²SCAN, with Bader's analysis of the density", "program": "our DFT code", "known_error": "In our tests on over 100 crystals, our DFT code's and VASP's mean charges of an element differed by 0.01 e in the median, and by about 0.3 e at most, in perchlorates, where our DFT code's match a calculation with all the electrons."}, "notes": ["A Bader charge is not an oxidation state: in a salt it's usually smaller, and in an alloy it also counts how the atoms share the space.", "Our own script averages the atoms' charges, and gives any maximum of the density on a bond between two like atoms of a non-metal or metalloid to those atoms.", "Electrons between the atoms, as in an electride, count as an atom's unless the density has a maximum there.", "The values leave out spin–orbit coupling."], "structure": {"cell": {"a": 5.717, "b": 11.389, "c": 4.208}, "sites": [["Ca", "4g", 0.202, 0.3643, 0], ["Pt", "2b", 0, 0, 0.5], ["B", "4h", 0.0522, 0.193, 0.5], ["B", "4h", 0.1186, 0.544, 0.5], ["B", "4h", 0.1438, 0.6972, 0.5], ["B", "8i", 0.217, 0.1186, 0.2008]], "relaxed_in": "r²SCAN", "starting_structure": "a calculated one from the Alexandria database"}, "values": {"mean_charges_e": {"Ca": 1.53, "Pt": -0.7, "B": -0.24}, "mean_basin_volumes_Å3": {"Ca": 12.4, "Pt": 19.6, "B": 9.3}}, "ground_state": {"method": "r²SCAN", "program": "our DFT code", "energy_above_hull_meV_per_atom": 24, "magnetic_order": "none"}, "run_times": {"this_property": ["Our DFT code, r²SCAN single point with Bader charges (26 atoms, 324 k-points): 24 s on 16 vCPUs (AMD EPYC)."]}}